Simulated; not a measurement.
{"formula": "Cs2PaCl2F4", "space_group": "C2/m", "property": "refractive index and optical absorption", "method": {"name": "r²SCAN+rVV10 by independent particles, moved to HSE06's gap, without excitons, local fields, phonons or spin–orbit coupling", "program": "dft", "known_error": "We have no test on magnets, and in our tests on 54 other crystals with direct gaps over 1.2 eV, it missed the refractive index measured below the gap by 3% on average."}, "notes": ["Spin–orbit coupling, which is left out, splits a partly filled f shell, and may change the gap and this spectrum markedly.", "The onsets share the error of HSE06's gap. We have no test on such magnets, and in our tests on four magnetic dioxides of actinides HSE06 missed the measured gap by 0.3 eV on average.", "Coordinates of k are in the reciprocal axes of the conventional cell.", "The remaining notes are on the crystal's structure and ground state.", "Few compounds of Pa have been made, so a missing competing phase is likelier than usual.", "A partly filled 5f shell has several states in r²SCAN, and a calculation can end in one that is up to 0.1 eV per atom above the lowest, with another gap and another ranking of the magnetic orders.", "r²SCAN puts the filled 5f levels of protactinium too high and the empty ones too low, so the real gap may be much wider than r²SCAN's, as it was by 1.5 to 2 eV in our tests of three dioxides.", "With spin–orbit coupling a gap in r²SCAN+rVV10 is usually too narrow, so it needn't be nearer the real one than the gap without.", "r²SCAN+rVV10 can choose the wrong magnetic order, or give one to a crystal that really has none."], "caution": "Some of these results are doubtful; see the notes after them.", "structure": {"cell": {"a": 13.156, "b": 6.847, "c": 5.104, "beta": 93.48}, "sites": [["Cs", "4i", 0.3629, 0, 0.302], ["Pa", "2a", 0, 0, 0], ["Cl", "4i", 0.1832, 0, 0.7728], ["F", "8j", 0.0571, 0.2383, 0.2447]], "relaxed_in": "r²SCAN+rVV10", "starting_structure": "a calculated one from the Alexandria database"}, "values": {"refractive_index_at_long_wavelengths": 1.57, "electronic_permittivity": 2.45, "refractive_index_at_589_nm": 1.58, "refractive_index_at_589_nm_by_polarisation": {"at 25° from c": 1.55, "along b": 1.57, "at 21° from a": 1.61}, "birefringence_at_long_wavelengths": 0.054, "birefringence_at_589_nm": 0.056, "abbe_number": 64, "onset_of_direct_absorption_at_1_per_μm_eV": 4.82, "onset_above_band_gap_eV": 1.23, "onset_of_direct_absorption_at_10_per_μm_eV": 8.16, "direct_absorption_at_589_nm_per_μm": 0, "efficiency_of_an_ideal_solar_cell_0.5_μm_thick_by_direct_absorption_percent": 0.1}, "ground_state": {"method": "r²SCAN+rVV10", "program": "dft", "energy_above_hull_meV_per_atom": 75, "magnetic_order": "ferromagnetic", "kind_of_order_is_decided_in_this_method": false}, "notes_on_the_results": {"notes": ["Every transition is moved up by 2.18 eV, which makes the least direct gap 3.60 eV, as in HSE06. That is also its band gap, to within 0.02 eV.", "The transition across r²SCAN+rVV10's least direct gap, at the zone-boundary point k = (1, 0, 0), is forbidden or nearly so: its Kane energy 2|p|²/m is under 0.01 eV. No transition at that point up to 3.0 eV higher has a mean Kane energy of 1 eV.", "Direct absorption that is under 1 per μm, but can still matter in a thick piece, begins at the least direct gap of 3.60 eV.", "Some polarisation reaches 1 per μm at 3.93 eV, but from 3.98 to 4.42 eV none does, and only at 5.30 eV do they all. The first polarisation lies at 18° from c and the last at 38° from c, 55° apart. In between, the strongest absorption falls back to 0.00 per μm, at 4.34 eV.", "Up to 11 eV, the mean ε₂, smoothed by 0.1 eV, has peaks of 0.22 at 5.3 eV, 1.0 at 8.3 eV and 2.2 at 9.8 eV.", "The shift exceeds the gap that it corrects, so the strength of the absorption near the edge is uncertain. Where that absorption is strong, the index is uncertain too, even at long wavelengths. In a magnet one shift for all transitions is crude, and those within an ion's own shell, which colour many such crystals, are missing. With Pa, spin–orbit coupling could lower the edge by anything from almost nothing to about 1.2 eV, and no value from this spectrum is corrected for that. If p, d or f levels of Pa form a band edge, spin–orbit coupling mixes them, which can brighten a weak or forbidden transition, though not one that parity forbids, and can shrink the spread between polarisations. r²SCAN+rVV10 misplaces the f levels of Pa, so the transitions from or to them are unreliable.", "A weaker band lies below the main absorption, and the onset at 1 per μm may be either's.", "The remaining notes are on the crystal's structure and ground state.", "The ground state's moments on protactinium are the spins alone, without the orbital moments that spin–orbit coupling brings. The real moments on protactinium, and their order, may be quite different, or they may vanish.", "The magnetic order is undecided, since the lowest states are too close to rank with confidence."]}, "run_times": {"this_property": ["HSE06 single point with band energies, 2 runs (9 atoms, 32 k-points, bands at 3 k-points, spin-polarised): 86 s to 1.7 min each on 16 vCPUs (AMD EPYC).", "PBEsol+U single point, 2 runs (9 atoms, 15 k-points, spin-polarised): 3 to 5 s each on 4 vCPUs (AMD EPYC).", "PBEsol+U search for the lowest filling of the orbitals (9 atoms, 15 k-points, spin-polarised, light settings): 4 s on 4 vCPUs (AMD EPYC).", "r²SCAN+rVV10 single point with independent-particle optics, 2 runs (9 atoms, 192 k-points, spin-polarised): 49 s (1 k-point for the optics, 27 empty bands) and 5.4 min (55 empty bands, k·p interpolation between the k-points) on 16 vCPUs (Intel Xeon).", "Together these used 2.5 vCPU-hours."]}}